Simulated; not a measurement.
{"formula": "CsPd2Hg", "space_group": "R-3m", "property": "Bader charges", "method": {"name": "r²SCAN, with Bader's analysis of the density", "program": "our DFT code", "known_error": "In our tests on over 100 crystals, our DFT code's and VASP's mean charges of an element differed by 0.01 e in the median, and by about 0.3 e at most, in perchlorates, where our DFT code's match a calculation with all the electrons."}, "notes": ["A Bader charge is not an oxidation state: in a salt it's usually smaller, and in an alloy it also counts how the atoms share the space.", "Our own script averages the atoms' charges, and gives any maximum of the density on a bond between two like atoms of a non-metal or metalloid to those atoms.", "Electrons between the atoms, as in an electride, count as an atom's unless the density has a maximum there.", "The values leave out spin–orbit coupling."], "structure": {"cell": {"a": 4.714, "c": 18.668}, "sites": [["Cs", "3a", 0, 0, 0], ["Pd", "6c", 0, 0, 0.1753], ["Hg", "3b", 0, 0, 0.5]], "relaxed_in": "r²SCAN", "starting_structure": "a calculated one from the Alexandria database"}, "values": {"mean_charges_e": {"Cs": 0.74, "Pd": -0.32, "Hg": -0.1}, "mean_basin_volumes_Å3": {"Cs": 42.2, "Pd": 24.5, "Hg": 28.5}}, "ground_state": {"method": "r²SCAN", "program": "our DFT code", "energy_above_hull_meV_per_atom": 0, "magnetic_order": "none"}, "run_times": {"this_property": ["Our DFT code, r²SCAN single point with Bader charges (4 atoms, 1,936 k-points): 39 s on 4 vCPUs (Intel Xeon)."]}}